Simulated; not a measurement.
{"formula": "SrCr5Se8", "space_group": "Cm", "property": "electric field gradients and quadrupole couplings", "method": {"name": "r²SCAN", "program": "dft", "known_error": "In our tests on 74 crystals, none a known magnet or with a U, 83 quadrupole couplings lay typically 10% from the measured ones, but small ones can be far off, and in four salts with nearly degenerate d orbitals Fe's Mössbauer splittings were mostly 1.6 to 3 times too large."}, "notes": ["The gradients are for atoms at rest. Vzz is the tensor's principal value of largest size. A coupling is the size of eQVzz/h, for the isotope's tabulated quadrupole moment Q (Stone, IAEA, INDC(NDS)-0833, 2021). A site's number counts its element's sites in the structure's order.", "The gradients are those of the magnetic state, whose order, uneven filling of the orbitals or slight distortion can give a site a gradient or an asymmetry that the structure's symmetry forbids. Where it makes a site's atoms differ, the largest is given. An NQR line leaves out the hyperfine field of that order, which would split it.", "The remaining notes are on the crystal's structure and ground state.", "Without a U, r²SCAN can turn an insulating sulfide or selenide with moments into a metal, as r²SCAN did GaV₄S₈ in our tests, though most such metals had no gap in HSE06 either.", "r²SCAN can give a metal moments that are too large, or that the real one lacks, and can choose the wrong order.", "r²SCAN's large moments on Cr made several metals' volumes over 5% too large in our tests."], "caution": "Some of these results are doubtful; see the notes after them.", "values": {"sites": {"Sr": {"Vzz_1e21_V_per_m2": -3.79, "asymmetry": 0.17, "isotope": "87Sr", "quadrupole_coupling_size_MHz": 27.9, "highest_NQR_line_MHz": 4.64}, "Cr1": {"Vzz_1e21_V_per_m2": -2.64, "asymmetry": 0.07, "Vzz_axis": "towards a neighbouring Se", "isotope": "53Cr", "quadrupole_coupling_size_MHz": 9.59, "highest_NQR_line_MHz": 4.8}, "Cr2": {"Vzz_1e21_V_per_m2": -2.4, "asymmetry": 0.1, "Vzz_axis": "towards a neighbouring Se", "isotope": "53Cr", "quadrupole_coupling_size_MHz": 8.71, "highest_NQR_line_MHz": 4.36}, "Cr3": {"Vzz_1e21_V_per_m2": 1.82, "asymmetry": 0.75, "Vzz_axis": "towards a neighbouring Se", "isotope": "53Cr", "quadrupole_coupling_size_MHz": 6.58, "highest_NQR_line_MHz": 3.59}, "Cr4": {"Vzz_1e21_V_per_m2": -1.0, "asymmetry": 0.46, "Vzz_axis": "towards a neighbouring Se", "isotope": "53Cr", "quadrupole_coupling_size_MHz": 3.62, "highest_NQR_line_MHz": 1.88}, "Cr5": {"Vzz_1e21_V_per_m2": -2.05, "asymmetry": 0.07, "Vzz_axis": "towards a neighbouring Se", "isotope": "53Cr", "quadrupole_coupling_size_MHz": 7.43, "highest_NQR_line_MHz": 3.72}, "Se1": {"Vzz_1e21_V_per_m2": 5.27, "asymmetry": 0.38}, "Se2": {"Vzz_1e21_V_per_m2": 4.52, "asymmetry": 0.32}, "Se3": {"Vzz_1e21_V_per_m2": -4.81, "asymmetry": 0.99}, "Se4": {"Vzz_1e21_V_per_m2": -1.97, "asymmetry": 0.68}, "Se5": {"Vzz_1e21_V_per_m2": -1.4, "asymmetry": 0.56}, "Se6": {"Vzz_1e21_V_per_m2": -3.05, "asymmetry": 0.17}, "Se7": {"Vzz_1e21_V_per_m2": 4.92, "asymmetry": 0.67}, "Se8": {"Vzz_1e21_V_per_m2": 4.06, "asymmetry": 0.46}}}, "structure": {"cell": {"a": 19.244, "b": 3.746, "c": 8.815, "beta": 107.01}, "sites": [["Sr", "2a", 0, 0, 0], ["Cr", "2a", 0.1212, 0, 0.4781], ["Cr", "2a", 0.1715, 0, 0.8477], ["Cr", "2a", 0.4653, 0, 0.5169], ["Cr", "2a", 0.7628, 0, 0.1884], ["Cr", "2a", 0.812, 0, 0.5618], ["Se", "2a", 0.0411, 0, 0.669], ["Se", "2a", 0.2324, 0, 0.3736], ["Se", "2a", 0.2958, 0, 0.0332], ["Se", "2a", 0.3917, 0, 0.7228], ["Se", "2a", 0.5402, 0, 0.3154], ["Se", "2a", 0.635, 0, 0.0078], ["Se", "2a", 0.7014, 0, 0.6714], ["Se", "2a", 0.8884, 0, 0.373]], "relaxed_in": "r²SCAN", "starting_structure": "a calculated one from the Alexandria database"}, "ground_state": {"method": "r²SCAN", "program": "dft", "energy_above_hull_meV_per_atom": 46, "magnetic_order": "ferromagnetic"}, "notes_on_the_results": {"notes": ["By Löwdin's projections, Cr1's d orbitals hold 4.74 electrons, and dxy + dx²−y² − (dxz + dyz)/2 − dz² is −0.09, with z along the axis of Vzz; Cr2's d orbitals hold 4.76 electrons, and dxy + dx²−y² − (dxz + dyz)/2 − dz² is −0.05, with z along the axis of Vzz; Cr5's d orbitals hold 4.72 electrons, and dxy + dx²−y² − (dxz + dyz)/2 − dz² is −0.04, with z along the axis of Vzz. These counts move charge from anions to cations, so they compare only between sites with like neighbours, and to about 0.03 electron. A positive imbalance makes Vzz more positive, but uneven p orbitals, which aren't counted, often outweigh it.", "At Sr, Se1, Se2, Se3, Se4, Se5, Se6, Se7 and Se8, a coarser mesh of k-points may change the gradient by up to a quarter, or by 0.04 × 10²¹ V/m² where it is small.", "Where the asymmetry is near 1, Vzz's sign and axis say little.", "The remaining notes are on the crystal's structure and ground state.", "The ground state's Fermi level lies about 0.2 eV above a gap of about 0.3 eV, with 1 electron between them for every 14 atoms."]}, "run_times": {"this_property": ["r²SCAN single point with electric field gradients, 2 runs (14 atoms, spin-polarised): 2.0 min (405 k-points) and 6.0 min (648 k-points) on 16 vCPUs.", "r²SCAN single point (14 atoms, 432 k-points, spin-polarised): 5.0 min on 16 vCPUs (Intel Xeon).", "Together these used 3.5 vCPU-hours."]}}